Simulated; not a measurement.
{"formula": "SrPbBr4", "space_group": "C2/m", "property": "refractive index and optical absorption", "method": {"name": "r²SCAN with spin–orbit coupling, by independent particles, with the shift that would give HSE06's gap without the coupling, and without excitons, local fields or phonons", "program": "dft", "known_error": "In our tests it missed 15 measured gaps of compounds of Tl, Pb or Bi by 0.4 eV on average, mostly too low, and eight refractive indices were 4% too high."}, "notes": ["Each transition is smeared by 0.1 eV, which limits how well an onset is placed.", "Local fields would lower the index and the absorption most for light polarised perpendicular to its layers. In our tests on four layered semiconductors, that index less the one within the layers was 0.2 to 0.6 too high, so a large birefringence may be half the real one, and a small one many times too small or of the wrong sign.", "In our tests on five halides of Tl or Pb, HSE06's gap with the coupling was 0.4 to 1.0 eV narrower than the measured one.", "The remaining notes are on the crystal's structure and ground state.", "Without spin–orbit coupling, the gap in r²SCAN+rVV10 of a halide of Tl or Pb is typically about 10% too narrow.", "With spin–orbit coupling a gap in r²SCAN+rVV10 is usually too narrow, so it needn't be nearer the real one than the gap without."], "structure": {"cell": {"a": 14.62, "b": 4.475, "c": 7.766, "beta": 122.17}, "sites": [["Sr", "2a", 0, 0, 0], ["Pb", "2d", 0, 0.5, 0.5], ["Br", "4i", 0.1307, 0, 0.4646], ["Br", "4i", 0.371, 0, 0.0388]], "relaxed_in": "r²SCAN+rVV10", "starting_structure": "a calculated one from the Alexandria database"}, "values": {"refractive_index_at_long_wavelengths": 1.99, "electronic_permittivity": 3.98, "refractive_index_at_589_nm": 2.08, "refractive_index_at_589_nm_by_polarisation": {"perpendicular to the bc plane": 2.02, "along c": 2.11, "along b": 2.12}, "birefringence_at_long_wavelengths": 0.089, "birefringence_at_589_nm": 0.107, "abbe_number": 14, "onset_of_direct_absorption_at_1_per_μm_eV": 3.47, "onset_above_band_gap_eV": 0.08, "onset_of_direct_absorption_at_10_per_μm_eV": 3.88, "direct_absorption_at_589_nm_per_μm": 0, "efficiency_of_an_ideal_solar_cell_0.5_μm_thick_by_direct_absorption_percent": 1.3}, "ground_state": {"method": "r²SCAN+rVV10", "program": "dft", "energy_above_hull_meV_per_atom": 50, "magnetic_order": "none"}, "notes_on_the_results": {"notes": ["Every transition is moved up by 0.44 eV, which without the coupling would make the least direct gap 4.03 eV, as in HSE06. The coupling narrows r²SCAN's least direct gap by 0.57 eV, to 3.02 eV, which the shift makes 3.46 eV. It narrows r²SCAN's band gap by 0.53 eV, and the same change turns the 3.92 eV in HSE06 into 3.39 eV.", "The polarisations' onsets lie close together: their spread, from where one reaches 1 per μm to where all do, is 0.08 eV.", "Up to 10 eV, the mean ε₂, smoothed by 0.1 eV, has peaks of 3.7 at 5.4 eV, 4.8 at 6.5 eV and 4.1 at 9.7 eV.", "Without the coupling, by the same functional and shift, absorption would reach 1 per μm at 4.07 eV, which is 0.15 eV above its band gap of 3.92 eV; the spread between polarisations would be 0.56 eV; the index at 589 nm would be 2.03; the Abbe number would be 19.5; a film's efficiency would be 0.0%."]}, "run_times": {"this_property": ["r²SCAN single point, 2 runs (6 atoms): 5 s (45 k-points) and 11 s (189 k-points) on 4 vCPUs (AMD EPYC).", "r²SCAN single point with band energies, 3 runs (6 atoms, 45 k-points): from 5 s (bands at 27 k-points) to 11 s (bands at 112 k-points) on 4 vCPUs (AMD EPYC), summing to 23 s.", "HSE06 single point with band energies (6 atoms, 36 k-points, bands at 4 k-points): 9 s on 16 vCPUs (AMD EPYC).", "r²SCAN+SOC single point with band energies (6 atoms, 45 k-points, with a search for the band edges over many further k-points): 8 s on 16 vCPUs (AMD EPYC).", "r²SCAN+SOC single point with independent-particle optics (6 atoms, 108 k-points, 2,916-point k-mesh for the optics, 138 bands): 3.1 min on 16 vCPUs (AMD EPYC).", "r²SCAN single point with independent-particle optics (6 atoms, 108 k-points, 2,916-point k-mesh for the optics, 69 bands): 37 s on 16 vCPUs (AMD EPYC).", "r²SCAN single point with independent-particle optics (6 atoms, 80 k-points, 20-point k-mesh for the optics, 69 bands, k·p interpolation between the k-points): 41 s on 4 vCPUs (AMD EPYC).", "Together these used 69 vCPU-minutes."]}}